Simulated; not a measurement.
{"material": "amorphous As₄₅S₃₄Se₂₁", "nominal_atomic_percent": {"As": 45.0, "S": 34.0, "Se": 21.0}, "how_its_cells_were_made": "A learned potential (a NEP) cooled 6 melts of about 100 atoms (starting temperature 1200 K) at 0.7 K/ps, under 0.3 GPa, and another, PET-MAD, annealed them. VASP, in r²SCAN+rVV10 without spin, then relaxed each glass's atoms and volume at 0 K. The melts were cooled under a load, which was chosen to bring six trial glasses near their measured densities. So fast a quench leaves more disorder than a real glass has, and the composition may really crystallise or unmix.", "cell": "Number 1 of 6. One cell's values scatter about the glass's.", "atoms_in_the_cell": {"As": 44, "S": 33, "Se": 21}, "structure": {"method": "A learned potential's quench, last relaxed in r²SCAN+rVV10 by our DFT code.", "cubic_cell_side_angstrom": 13.944, "positions_angstrom": {"As": [[7.2, 12.5, 1.28], [10.16, 4.03, 5.58], [2.64, 4.43, 12.47], [3.02, 10.71, 9.85], [10.96, 4.59, 1.89], [4.43, 13.84, 9.92], [5.57, 10.39, 12.16], [10.14, 10.84, 8.94], [11.96, 7.93, 8.74], [12.08, 11.92, 5.06], [6.91, 11.96, 8.62], [8.32, 3.04, 13.42], [6.49, 4.33, 5.98], [11.14, 11.79, 11.94], [13.16, 0.38, 3.5], [7.36, 9.56, 7.65], [8.96, 5.58, 10.85], [5.58, 7.47, 5.34], [0.11, 6.72, 13.43], [9.04, 10.85, 0.92], [4.17, 11.25, 0.82], [3.17, 10.71, 4.06], [3.51, 4.91, 7.67], [0.73, 2.58, 1.34], [1.73, 11.49, 6.68], [13.73, 9.74, 8.38], [5.83, 7.5, 2.85], [3.25, 5.87, 1.82], [13.02, 7.62, 2.99], [0.94, 2.95, 4.69], [11.4, 3.49, 8.87], [8.3, 8.59, 12.45], [6.79, 4.03, 8.48], [5.1, 1.13, 7.85], [8.58, 12.17, 4.49], [0.22, 13.17, 13.73], [11.29, 1.03, 11.09], [2.6, 1.23, 7.46], [3.93, 13.7, 0.45], [2.96, 5.39, 4.47], [11.07, 8.52, 0.14], [5.85, 0.44, 12.84], [0.2, 1.6, 13.02], [0.12, 5.55, 8.2]], "S": [[11.49, 9.53, 12.07], [12.72, 6.87, 6.88], [5.21, 5.64, 8.99], [3.07, 3.18, 4.13], [5.77, 11.2, 2.49], [0.37, 4.65, 12.5], [0.78, 5.14, 5.01], [7.93, 7.58, 10.49], [3.4, 10.26, 7.7], [4.64, 1.65, 11.33], [9.8, 2.55, 10.21], [8.19, 13.7, 2.85], [1.29, 9.92, 5.07], [11.26, 2.49, 6.85], [12.7, 12.22, 2.88], [13.11, 6.52, 10.05], [6.25, 8.71, 13.49], [9.49, 9.86, 6.96], [9.02, 12.79, 8.66], [13.26, 12.65, 11.7], [3.69, 8.11, 2.37], [5.39, 5.28, 2.51], [2.25, 11.19, 2.05], [2.24, 13.81, 9.25], [8.69, 5.24, 8.59], [13.48, 13.63, 5.66], [6.38, 2.14, 0.33], [11.24, 3.27, 3.74], [7.52, 6.3, 5.56], [10.32, 13.36, 5.29], [2.95, 12.71, 5.16], [2.14, 6.6, 8.34], [11.91, 1.93, 13.16]], "Se": [[10.56, 12.61, 0.19], [13.02, 1.81, 9.63], [10.7, 6.76, 2.94], [8.11, 2.79, 5.18], [8.59, 4.64, 1.3], [2.99, 3.13, 0.67], [7.09, 4.52, 11.95], [2.44, 12.85, 12.71], [13.1, 9.26, 1.2], [0.95, 9.54, 10.42], [6.05, 13.15, 6.72], [12.31, 11.75, 8.41], [3.35, 6.52, 13.25], [4.59, 8.99, 10.48], [1.45, 0.56, 2.51], [9.59, 10.35, 3.16], [11.66, 6.37, 13.15], [2.53, 3.12, 8.99], [7.92, 10.75, 11.47], [0.24, 5.91, 1.79], [6.46, 9.71, 5.45]]}}, "density": {"method": "The volume that VASP's r²SCAN+rVV10 gave after the learned potential's quench.", "known_error": "It was about 4% under the measured density in 32 chalcogenide glasses and films.", "g_per_cm3": 3.68}, "thermal_conductivity": {"method": "Calculated by the harmonic theory of Allen and Feldman, in r²SCAN+rVV10 without spin, by our plane-wave PAW DFT code. That relaxed the cell's atoms again at its volume, to 0.003 eV/Å, and found its force constants by perturbation theory, at 300 eV and Γ. They were interpolated to 4×4×4 wavevectors, with the long-ranged forces of the Born charges. A mode's diffusivity sums its couplings to the others by the heat flux, and we gave that sum's delta function a Gaussian's standard deviation of 0.49 meV, which is four spacings of the lower half of the modes. The modes have Bose–Einstein statistics, and the structure is frozen at every temperature. Anharmonicity, the long free paths of sound waves, any electrons' heat and a film's interfaces are left out.", "known_error": "It usually reads low, and it failed its check on changes. For about 35 chalcogenide glasses and films at room temperature, it gave a median of about 0.75 of the measured value, and 0.6 to 1.15 for eight in ten. Most bulk selenides read about 0.7, as did Ge₂Sb₂Te₅, the best-measured film, while one laboratory's films and two Te-rich glasses mostly read high. It followed the changes among bulk Ge–Ga–Se glasses, but among like tellurides it did worse than assuming none. Other temperatures are unchecked, and many such glasses soften or crystallise below 600 K.", "at_300_k_w_per_m_k": 0.151, "along_x_y_and_z_at_300_k_w_per_m_k": [0.163, 0.129, 0.16], "by_temperature_w_per_m_k": {"100 K": 0.133, "150 K": 0.142, "200 K": 0.147, "250 K": 0.149, "300 K": 0.151, "400 K": 0.152, "500 K": 0.153, "600 K": 0.153}}, "dielectric_response": {"method": "Perturbation theory in r²SCAN+rVV10 by our DFT code, on one shifted k-point, with the ions' part from the harmonic modes at Γ. One soft mode can dominate that part in a cell.", "known_error": "These weren't checked against measurements, and defect levels in a quenched cell's gap can inflate them. In 99 chalcogenide cells the electronic constant was a median 6% above that of a method in VASP, and the static one 9%.", "electronic_dielectric_constant": 7.32, "static_dielectric_constant": 10.1, "mean_born_charges_e": {"As": 1.59, "S": -1.42, "Se": -1.12}}, "run_times": ["r²SCAN+rVV10 relaxation, perturbation theory with a field and Allen–Feldman sums in our DFT code (98 atoms): 610 s on 16 vCPUs (AMD EPYC)."]}